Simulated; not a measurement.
{"formula": "Pd4GeSi", "space_group": "Pnma", "property": "band gap", "method": {"name": "HSE06, without phonons or spin–orbit coupling", "program": "dft", "known_error": "In our tests HSE06 closed several narrow gaps, of up to 0.3 eV, and an optical one of 0.75 eV. A zero can also be false where the real crystal has a lower symmetry."}, "structure": {"cell": {"a": 6.539, "b": 3.516, "c": 15.275}, "sites": [["Pd", "4c", 0.0095, 0.25, 0.0688], ["Pd", "4c", 0.0675, 0.25, 0.7882], ["Pd", "4c", 0.1109, 0.25, 0.3458], ["Pd", "4c", 0.1371, 0.25, 0.5473], ["Ge", "4c", 0.2447, 0.25, 0.1914], ["Si", "4c", 0.2524, 0.25, 0.9405]], "relaxed_in": "r²SCAN", "starting_structure": "a calculated one from the Alexandria database"}, "values": {"band_gap_eV": 0.0}, "ground_state": {"method": "r²SCAN", "program": "dft", "energy_above_hull_meV_per_atom": 2, "band_gap_eV": 0.0, "magnetic_order": "none"}, "run_times": {"this_property": ["HSE06 single point with band energies (24 atoms, 40 k-points, bands at 6 k-points): 2.5 min on 16 vCPUs (Intel Xeon)."]}}